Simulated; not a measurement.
{"formula": "Sr2Au7Zn12", "space_group": "P-6", "property": "Mössbauer parameters", "of": {"nucleus": "197Au"}, "method": {"name": "r²SCAN", "program": "dft", "known_error": "Those of linear gold(I) were 11 to 38% too small, and those of square-planar gold(III) up to 1.9 mm/s off, most of all where the measured one is near zero."}, "notes": ["Spin–orbit coupling is left out, which can move the gradients at and beside Au. In our tests it moved some heavy elements' by next to nothing, and Bi's in Bi₂Se₃ by over half.", "Where the asymmetry is near 1, the signs and Vzz's axis say little.", "The line was fitted to shifts from −1.47 to +2.45 mm/s, so one outside that range may be further off."], "caution": "Some of these results are doubtful; see the notes after them.", "values": {"sites": {"Au1": {"isomer_shift_mm_per_s": null, "quadrupole_splitting_mm_per_s": -0.59, "Vzz_1e21_V_per_m2": -5.58, "asymmetry": 0, "Vzz_axis": "along c"}, "Au2": {"isomer_shift_mm_per_s": null, "quadrupole_splitting_mm_per_s": -0.84, "Vzz_1e21_V_per_m2": -7.07, "asymmetry": 0.88, "Vzz_axis": "at right angles to c"}, "Au3": {"isomer_shift_mm_per_s": null, "quadrupole_splitting_mm_per_s": 2.77, "Vzz_1e21_V_per_m2": 24.9, "asymmetry": 0.55, "Vzz_axis": "at right angles to c"}}}, "structure": {"cell": {"a": 10.11, "c": 4.263}, "sites": [["Sr", "1a", 0, 0, 0], ["Sr", "1d", "1/3", "2/3", 0.5], ["Au", "1e", "2/3", "1/3", 0], ["Au", "3j", 0.0283, 0.4689, 0], ["Au", "3k", 0.2473, 0.2419, 0.5], ["Zn", "3j", 0.1536, 0.7688, 0], ["Zn", "3j", 0.3748, 0.2013, 0], ["Zn", "3k", 0.0122, 0.2878, 0.5], ["Zn", "3k", 0.5558, 0.4129, 0.5]], "relaxed_in": "r²SCAN", "starting_structure": "a calculated one from the Alexandria database"}, "ground_state": {"method": "r²SCAN", "program": "dft", "energy_above_hull_meV_per_atom": 18, "magnetic_order": "none"}, "notes_on_the_results": {"notes": ["The parameters are for atoms at rest. Velocities are for the γ ray of 77.3 keV. The splitting has the sign of eQVzz, for the ground level's tabulated quadrupole moment Q of +547 mb (Stone, IAEA, INDC(NDS)-0833, 2021). A site's number counts its element's sites in the structure's order.", "At Au1 the isomer shift comes out as +3.66 mm/s.", "At Au2 the isomer shift comes out as +3.85 mm/s.", "At Au2, a coarser mesh of k-points changes the quadrupole splitting by 0.06 mm/s.", "At Au3 the isomer shift comes out as +4.77 mm/s.", "By Löwdin's projections in the DFT code, Au1's d orbitals hold 9.76 electrons, and dxy + dx²−y² − (dxz + dyz)/2 − dz² is 0.00, with z along the axis of Vzz; Au2's d orbitals hold 9.76 electrons, and dxy + dx²−y² − (dxz + dyz)/2 − dz² is 0.00, with z along the axis of Vzz; Au3's d orbitals hold 9.75 electrons, and dxy + dx²−y² − (dxz + dyz)/2 − dz² is −0.03, with z along the axis of Vzz. These counts move charge from anions to cations, so they compare only between sites with like neighbours, and to about 0.03 electron. A positive imbalance makes Vzz more positive, but uneven p orbitals, which aren't counted, often outweigh it.", "The isomer shift is against a source in Pt, from the density at the nucleus by a straight line that is fitted to the measured shifts of 12 sites. It misses those by nearly a fifth of their range, so the shift isn't given as a value."]}, "run_times": {"this_property": ["r²SCAN single point with electric field gradients (21 atoms, 735 k-points): 5.5 min on 4 vCPUs (Intel Xeon).", "r²SCAN single point with electric field gradients on a coarser k-mesh as a check (21 atoms, 300 k-points): 60 s on 4 vCPUs (Intel Xeon).", "r²SCAN single point (21 atoms, 300 k-points): 35 s on 16 vCPUs (AMD EPYC).", "Together these used 35 vCPU-minutes."]}}